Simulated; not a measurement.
{"series": "On amorphous AlOF, Si(CH₃)₃L hands one L to one Al atom, and leaves with one of the surface's halogen atoms", "what_changes": "the ligand L", "about": "These values are gathered from the members' own records, and the series may have further members that aren't given here. A pair of members is compared in the methods that have both. The methods disagree on it if two put it in opposite orders, each by more than any stated margin, and it's otherwise too close to tell if one is within that margin. Signs are counted likewise. A percentage is null where the mean size is within the margin. Agreement between methods doesn't show that they're right.", "quantities": [{"quantity": "the barrier from the lowest earlier minimum on the surface to the saddle, in eV", "methods_and_checks": ["A model of a step in thermal atomic layer etching. Materials and reagents are varied systematically, so this pair needn't be a known or workable etch. A star marks what is bound to the surface. Each gas is the one written molecule, though some would condense or form dimers, as those of Al and Ga do strongly. Plane-wave PAW DFT on slabs in the DFT code, with no zero-point terms. A learned potential proposed the structures, r²SCAN+rVV10 converged them, and any other method is a single point on those. This sort missed our check against the temperatures at which chlorosilanes begin to exchange Cl for F on fluoride powders, which tests only an order. Over 14 cases, the path's highest point over the free reagent in r²SCAN+rVV10 put 16 of 22 like pairs (73%) in the measured order, where the mark was 75% and chance gives 50%. No other reagent or sort of surface was tested. Si(CH₃)₄, which doesn't react, lay above SiCl₄ on 5 of the 5 fluorides that have both values, where the mark was 5 of 6. No single step's measured barrier was found. RPBE has no dispersion term, so can put a state that dispersion binds, as it does a large adsorbed molecule, far too high. The methods' agreement is therefore also counted without it. A search with twice the effort and another seed led DFT to a highest saddle or a product over 0.1 eV lower in 8 of 28 repeated cases (by up to 1.19 eV), and to another sort of outcome in 3. On bare oxides alone, it found a lower one in 4 of 7. "], "members": [{"member": "CH₃", "note": "F* + Si(CH₃)₄ → CH₃* + SiF(CH₃)₃. Si goes to a bridging F of the same Al atom. Once the gas had left, the ligand moved to another atom. Its starting surface lies 0.2 eV above its lowest form. Its own record lists a doubt.", "r²SCAN+rVV10": 2.04, "HSE06-D3(BJ)": 2.11, "rev-vdW-DF2": 1.98, "RPBE": 2.3, "ωB97M-V": 1.98}, {"member": "Cl", "note": "F* + SiCl(CH₃)₃ → Cl* + SiF(CH₃)₃. Si goes to a bridging F of the same Al atom. No path was converged up to one of its minima, so a higher saddle may lie there. Its starting surface lies 0.2 eV above its lowest form. Its own record lists a doubt. It counts from the gas bound at another site.", "r²SCAN+rVV10": 1.49, "HSE06-D3(BJ)": 1.49, "rev-vdW-DF2": 1.52, "RPBE": 2.13, "ωB97M-V": 1.41}, {"member": "NMe₂", "note": "F* + Si(CH₃)₃(NMe₂) → NMe₂* + SiF(CH₃)₃. NMe₂ is dimethylamide. Si goes to a bridging F of the same Al atom. No path was converged up to one of its minima, so a higher saddle may lie there. Its starting surface lies 0.2 eV above its lowest form. Its own record lists a doubt. It counts from the gas bound at another site.", "r²SCAN+rVV10": 3.25, "HSE06-D3(BJ)": 3.27, "rev-vdW-DF2": 3.29, "RPBE": 3.88, "ωB97M-V": 3.25}], "agreement": {"margin": 0.03, "all methods but RPBE": {"on_each_member's_sign": {"agree": 3, "disagree": 0}, "on_each_pair's_order": {"agree": 3, "disagree": 0}}, "all methods": {"on_each_member's_sign": {"agree": 3, "disagree": 0}, "on_each_pair's_order": {"agree": 3, "disagree": 0}}, "HSE06-D3(BJ) against r²SCAN+rVV10": {"on_each_member's_sign": {"agree": 3, "disagree": 0}, "on_each_pair's_order": {"agree": 3, "disagree": 0}, "mean_difference": 0.03, "mean_absolute_difference_as_percent_of_the_mean_size": 1.3, "mean_absolute_difference_in_changes_between_members_as_percent_of_their_mean_size": 4.0}, "rev-vdW-DF2 against r²SCAN+rVV10": {"on_each_member's_sign": {"agree": 3, "disagree": 0}, "on_each_pair's_order": {"agree": 3, "disagree": 0}, "mean_difference": 0.00333, "mean_absolute_difference_as_percent_of_the_mean_size": 1.9, "mean_absolute_difference_in_changes_between_members_as_percent_of_their_mean_size": 5.7}, "ωB97M-V against r²SCAN+rVV10": {"on_each_member's_sign": {"agree": 3, "disagree": 0}, "on_each_pair's_order": {"agree": 3, "disagree": 0}, "mean_difference": -0.0467, "mean_absolute_difference_as_percent_of_the_mean_size": 2.1, "mean_absolute_difference_in_changes_between_members_as_percent_of_their_mean_size": 4.5}, "RPBE against r²SCAN+rVV10": {"on_each_member's_sign": {"agree": 3, "disagree": 0}, "on_each_pair's_order": {"agree": 3, "disagree": 0}, "mean_difference": 0.51, "mean_absolute_difference_as_percent_of_the_mean_size": 22.6, "mean_absolute_difference_in_changes_between_members_as_percent_of_their_mean_size": 21.6}}}, {"quantity": "the largest rise on the whole way from the reactants to the products, any desorption included, in eV", "methods_and_checks": ["A model of a step in thermal atomic layer etching. Materials and reagents are varied systematically, so this pair needn't be a known or workable etch. A star marks what is bound to the surface. Each gas is the one written molecule, though some would condense or form dimers, as those of Al and Ga do strongly. Plane-wave PAW DFT on slabs in the DFT code, with no zero-point terms. A learned potential proposed the structures, r²SCAN+rVV10 converged them, and any other method is a single point on those. This sort missed our check against the temperatures at which chlorosilanes begin to exchange Cl for F on fluoride powders, which tests only an order. Over 14 cases, the path's highest point over the free reagent in r²SCAN+rVV10 put 16 of 22 like pairs (73%) in the measured order, where the mark was 75% and chance gives 50%. No other reagent or sort of surface was tested. Si(CH₃)₄, which doesn't react, lay above SiCl₄ on 5 of the 5 fluorides that have both values, where the mark was 5 of 6. No single step's measured barrier was found. RPBE has no dispersion term, so can put a state that dispersion binds, as it does a large adsorbed molecule, far too high. The methods' agreement is therefore also counted without it. A search with twice the effort and another seed led DFT to a highest saddle or a product over 0.1 eV lower in 8 of 28 repeated cases (by up to 1.19 eV), and to another sort of outcome in 3. On bare oxides alone, it found a lower one in 4 of 7. "], "members": [{"member": "CH₃", "note": "F* + Si(CH₃)₄ → CH₃* + SiF(CH₃)₃. Si goes to a bridging F of the same Al atom. Once the gas had left, the ligand moved to another atom. Its starting surface lies 0.2 eV above its lowest form. Its own record lists a doubt.", "r²SCAN+rVV10": 2.04, "HSE06-D3(BJ)": 2.11, "rev-vdW-DF2": 1.98, "RPBE": 2.64, "ωB97M-V": 1.98}, {"member": "Cl", "note": "F* + SiCl(CH₃)₃ → Cl* + SiF(CH₃)₃. Si goes to a bridging F of the same Al atom. No path was converged up to one of its minima, so a higher saddle may lie there. Its starting surface lies 0.2 eV above its lowest form. Its own record lists a doubt. It counts from the gas bound at another site.", "r²SCAN+rVV10": 1.49, "HSE06-D3(BJ)": 1.49, "rev-vdW-DF2": 1.52, "RPBE": 2.13, "ωB97M-V": 1.41}, {"member": "NMe₂", "note": "F* + Si(CH₃)₃(NMe₂) → NMe₂* + SiF(CH₃)₃. NMe₂ is dimethylamide. Si goes to a bridging F of the same Al atom. No path was converged up to one of its minima, so a higher saddle may lie there. Its starting surface lies 0.2 eV above its lowest form. Its own record lists a doubt. It counts from the gas bound at another site.", "r²SCAN+rVV10": 3.25, "HSE06-D3(BJ)": 3.27, "rev-vdW-DF2": 3.29, "RPBE": 3.88, "ωB97M-V": 3.25}], "agreement": {"margin": 0.03, "all methods but RPBE": {"on_each_member's_sign": {"agree": 3, "disagree": 0}, "on_each_pair's_order": {"agree": 3, "disagree": 0}}, "all methods": {"on_each_member's_sign": {"agree": 3, "disagree": 0}, "on_each_pair's_order": {"agree": 3, "disagree": 0}}, "HSE06-D3(BJ) against r²SCAN+rVV10": {"on_each_member's_sign": {"agree": 3, "disagree": 0}, "on_each_pair's_order": {"agree": 3, "disagree": 0}, "mean_difference": 0.03, "mean_absolute_difference_as_percent_of_the_mean_size": 1.3, "mean_absolute_difference_in_changes_between_members_as_percent_of_their_mean_size": 4.0}, "rev-vdW-DF2 against r²SCAN+rVV10": {"on_each_member's_sign": {"agree": 3, "disagree": 0}, "on_each_pair's_order": {"agree": 3, "disagree": 0}, "mean_difference": 0.00333, "mean_absolute_difference_as_percent_of_the_mean_size": 1.9, "mean_absolute_difference_in_changes_between_members_as_percent_of_their_mean_size": 5.7}, "ωB97M-V against r²SCAN+rVV10": {"on_each_member's_sign": {"agree": 3, "disagree": 0}, "on_each_pair's_order": {"agree": 3, "disagree": 0}, "mean_difference": -0.0467, "mean_absolute_difference_as_percent_of_the_mean_size": 2.1, "mean_absolute_difference_in_changes_between_members_as_percent_of_their_mean_size": 4.5}, "RPBE against r²SCAN+rVV10": {"on_each_member's_sign": {"agree": 3, "disagree": 0}, "on_each_pair's_order": {"agree": 3, "disagree": 0}, "mean_difference": 0.623, "mean_absolute_difference_as_percent_of_the_mean_size": 27.6, "mean_absolute_difference_in_changes_between_members_as_percent_of_their_mean_size": 2.3}}}, {"quantity": "the saddle's energy from the gas, in eV", "methods_and_checks": ["A model of a step in thermal atomic layer etching. Materials and reagents are varied systematically, so this pair needn't be a known or workable etch. A star marks what is bound to the surface. Each gas is the one written molecule, though some would condense or form dimers, as those of Al and Ga do strongly. Plane-wave PAW DFT on slabs in the DFT code, with no zero-point terms. A learned potential proposed the structures, r²SCAN+rVV10 converged them, and any other method is a single point on those. This sort missed our check against the temperatures at which chlorosilanes begin to exchange Cl for F on fluoride powders, which tests only an order. Over 14 cases, the path's highest point over the free reagent in r²SCAN+rVV10 put 16 of 22 like pairs (73%) in the measured order, where the mark was 75% and chance gives 50%. No other reagent or sort of surface was tested. Si(CH₃)₄, which doesn't react, lay above SiCl₄ on 5 of the 5 fluorides that have both values, where the mark was 5 of 6. No single step's measured barrier was found. RPBE has no dispersion term, so can put a state that dispersion binds, as it does a large adsorbed molecule, far too high. The methods' agreement is therefore also counted without it. A search with twice the effort and another seed led DFT to a highest saddle or a product over 0.1 eV lower in 8 of 28 repeated cases (by up to 1.19 eV), and to another sort of outcome in 3. On bare oxides alone, it found a lower one in 4 of 7. "], "members": [{"member": "CH₃", "note": "F* + Si(CH₃)₄ → CH₃* + SiF(CH₃)₃. Si goes to a bridging F of the same Al atom. Once the gas had left, the ligand moved to another atom. Its starting surface lies 0.2 eV above its lowest form. Its own record lists a doubt.", "r²SCAN+rVV10": 1.42, "HSE06-D3(BJ)": 1.42, "rev-vdW-DF2": 1.5, "RPBE": 2.64, "ωB97M-V": 1.36}, {"member": "Cl", "note": "F* + SiCl(CH₃)₃ → Cl* + SiF(CH₃)₃. Si goes to a bridging F of the same Al atom. No path was converged up to one of its minima, so a higher saddle may lie there. Its starting surface lies 0.2 eV above its lowest form. Its own record lists a doubt.", "r²SCAN+rVV10": 0.42, "HSE06-D3(BJ)": 0.43, "rev-vdW-DF2": 0.49, "RPBE": 1.7, "ωB97M-V": 0.34}, {"member": "NMe₂", "note": "No reliable value was found."}], "agreement": {"margin": 0.03, "all methods but RPBE": {"on_each_member's_sign": {"agree": 2, "disagree": 0}, "on_each_pair's_order": {"agree": 1, "disagree": 0}}, "all methods": {"on_each_member's_sign": {"agree": 2, "disagree": 0}, "on_each_pair's_order": {"agree": 1, "disagree": 0}}, "HSE06-D3(BJ) against r²SCAN+rVV10": {"on_each_member's_sign": {"agree": 2, "disagree": 0}, "on_each_pair's_order": {"agree": 1, "disagree": 0}, "mean_difference": 0.005, "mean_absolute_difference_as_percent_of_the_mean_size": 0.5, "mean_absolute_difference_in_changes_between_members_as_percent_of_their_mean_size": 1.0}, "rev-vdW-DF2 against r²SCAN+rVV10": {"on_each_member's_sign": {"agree": 2, "disagree": 0}, "on_each_pair's_order": {"agree": 1, "disagree": 0}, "mean_difference": 0.075, "mean_absolute_difference_as_percent_of_the_mean_size": 8.2, "mean_absolute_difference_in_changes_between_members_as_percent_of_their_mean_size": 1.0}, "ωB97M-V against r²SCAN+rVV10": {"on_each_member's_sign": {"agree": 2, "disagree": 0}, "on_each_pair's_order": {"agree": 1, "disagree": 0}, "mean_difference": -0.07, "mean_absolute_difference_as_percent_of_the_mean_size": 7.6, "mean_absolute_difference_in_changes_between_members_as_percent_of_their_mean_size": 2.0}, "RPBE against r²SCAN+rVV10": {"on_each_member's_sign": {"agree": 2, "disagree": 0}, "on_each_pair's_order": {"agree": 1, "disagree": 0}, "mean_difference": 1.25, "mean_absolute_difference_as_percent_of_the_mean_size": 135.9, "mean_absolute_difference_in_changes_between_members_as_percent_of_their_mean_size": 6.0}}}, {"quantity": "the adsorption energy, in eV", "methods_and_checks": ["A model of a step in thermal atomic layer etching. Materials and reagents are varied systematically, so this pair needn't be a known or workable etch. A star marks what is bound to the surface. Each gas is the one written molecule, though some would condense or form dimers, as those of Al and Ga do strongly. Plane-wave PAW DFT on slabs in the DFT code, with no zero-point terms. A learned potential proposed the structures, r²SCAN+rVV10 converged them, and any other method is a single point on those. This sort missed our check against the temperatures at which chlorosilanes begin to exchange Cl for F on fluoride powders, which tests only an order. Over 14 cases, the path's highest point over the free reagent in r²SCAN+rVV10 put 16 of 22 like pairs (73%) in the measured order, where the mark was 75% and chance gives 50%. No other reagent or sort of surface was tested. Si(CH₃)₄, which doesn't react, lay above SiCl₄ on 5 of the 5 fluorides that have both values, where the mark was 5 of 6. No single step's measured barrier was found. RPBE has no dispersion term, so can put a state that dispersion binds, as it does a large adsorbed molecule, far too high. The methods' agreement is therefore also counted without it. A search with twice the effort and another seed led DFT to a highest saddle or a product over 0.1 eV lower in 8 of 28 repeated cases (by up to 1.19 eV), and to another sort of outcome in 3. On bare oxides alone, it found a lower one in 4 of 7. "], "members": [{"member": "CH₃", "note": "F* + Si(CH₃)₄ → CH₃* + SiF(CH₃)₃. Once the gas had left, the ligand moved to another atom. Its starting surface lies 0.2 eV above its lowest form. Its own record lists a doubt.", "r²SCAN+rVV10": -0.61, "HSE06-D3(BJ)": -0.7, "rev-vdW-DF2": -0.48, "RPBE": 0.34, "ωB97M-V": -0.62}, {"member": "Cl", "note": "F* + SiCl(CH₃)₃ → Cl* + SiF(CH₃)₃. Its starting surface lies 0.2 eV above its lowest form. Its own record lists a doubt.", "r²SCAN+rVV10": -1.06, "HSE06-D3(BJ)": -1.06, "rev-vdW-DF2": -1.03, "RPBE": -0.44, "ωB97M-V": -1.06}, {"member": "NMe₂", "note": "F* + Si(CH₃)₃(NMe₂) → NMe₂* + SiF(CH₃)₃. NMe₂ is dimethylamide. Its starting surface lies 0.2 eV above its lowest form. Its own record lists a doubt.", "r²SCAN+rVV10": -2.34, "HSE06-D3(BJ)": -2.3, "rev-vdW-DF2": -2.21, "RPBE": -1.13, "ωB97M-V": -2.38}], "agreement": {"margin": 0.03, "all methods but RPBE": {"on_each_member's_sign": {"agree": 3, "disagree": 0}, "on_each_pair's_order": {"agree": 3, "disagree": 0}}, "all methods": {"on_each_member's_sign": {"agree": 2, "disagree": 1}, "on_each_pair's_order": {"agree": 3, "disagree": 0}}, "HSE06-D3(BJ) against r²SCAN+rVV10": {"on_each_member's_sign": {"agree": 3, "disagree": 0}, "on_each_pair's_order": {"agree": 3, "disagree": 0}, "mean_difference": -0.0167, "mean_absolute_difference_as_percent_of_the_mean_size": 3.2, "mean_absolute_difference_in_changes_between_members_as_percent_of_their_mean_size": 7.5}, "rev-vdW-DF2 against r²SCAN+rVV10": {"on_each_member's_sign": {"agree": 3, "disagree": 0}, "on_each_pair's_order": {"agree": 3, "disagree": 0}, "mean_difference": 0.0967, "mean_absolute_difference_as_percent_of_the_mean_size": 7.2, "mean_absolute_difference_in_changes_between_members_as_percent_of_their_mean_size": 5.8}, "ωB97M-V against r²SCAN+rVV10": {"on_each_member's_sign": {"agree": 3, "disagree": 0}, "on_each_pair's_order": {"agree": 3, "disagree": 0}, "mean_difference": -0.0167, "mean_absolute_difference_as_percent_of_the_mean_size": 1.2, "mean_absolute_difference_in_changes_between_members_as_percent_of_their_mean_size": 2.3}, "RPBE against r²SCAN+rVV10": {"on_each_member's_sign": {"agree": 2, "disagree": 1}, "on_each_pair's_order": {"agree": 3, "disagree": 0}, "mean_difference": 0.927, "mean_absolute_difference_as_percent_of_the_mean_size": 69.3, "mean_absolute_difference_in_changes_between_members_as_percent_of_their_mean_size": 34.1}}}, {"quantity": "the reaction energy, in eV", "methods_and_checks": ["A model of a step in thermal atomic layer etching. Materials and reagents are varied systematically, so this pair needn't be a known or workable etch. A star marks what is bound to the surface. Each gas is the one written molecule, though some would condense or form dimers, as those of Al and Ga do strongly. Plane-wave PAW DFT on slabs in the DFT code, with no zero-point terms. A learned potential proposed the structures, r²SCAN+rVV10 converged them, and any other method is a single point on those. This sort missed our check against the temperatures at which chlorosilanes begin to exchange Cl for F on fluoride powders, which tests only an order. Over 14 cases, the path's highest point over the free reagent in r²SCAN+rVV10 put 16 of 22 like pairs (73%) in the measured order, where the mark was 75% and chance gives 50%. No other reagent or sort of surface was tested. Si(CH₃)₄, which doesn't react, lay above SiCl₄ on 5 of the 5 fluorides that have both values, where the mark was 5 of 6. No single step's measured barrier was found. RPBE has no dispersion term, so can put a state that dispersion binds, as it does a large adsorbed molecule, far too high. The methods' agreement is therefore also counted without it. A search with twice the effort and another seed led DFT to a highest saddle or a product over 0.1 eV lower in 8 of 28 repeated cases (by up to 1.19 eV), and to another sort of outcome in 3. On bare oxides alone, it found a lower one in 4 of 7. "], "members": [{"member": "CH₃", "note": "F* + Si(CH₃)₄ → CH₃* + SiF(CH₃)₃. The surfaces before and after are each in the lowest form that was found with the ligand on that atom, and not the path's own. Any moves count from a rebuilt surface, 0.21 eV below the prepared one in r²SCAN+rVV10, in which the Al atom has 4 F and 2 O as neighbours. An O and an F have also traded sites about 5 Å from that atom, which gives 0.05 eV of that gain. Its own record lists a doubt.", "r²SCAN+rVV10": 0.44, "rev-vdW-DF2": 0.41, "RPBE": 0.56, "HSE06-D3(BJ)": 0.4, "ωB97M-V": 0.38}, {"member": "Cl", "note": "F* + SiCl(CH₃)₃ → Cl* + SiF(CH₃)₃. The surfaces before and after are each in the lowest form that was found with the ligand on that atom, and not the path's own. In that form, 1 of the surface's own O has changed site. That state's energy includes this, on which the methods can differ much. Any moves count from a rebuilt surface, 0.21 eV below the prepared one in r²SCAN+rVV10, in which the Al atom has 4 F and 2 O as neighbours. An O and an F have also traded sites about 5 Å from that atom, which gives 0.05 eV of that gain. Its own record lists a doubt.", "r²SCAN+rVV10": -0.11, "rev-vdW-DF2": -0.03, "RPBE": 0.05, "HSE06-D3(BJ)": -0.12, "ωB97M-V": -0.11}, {"member": "NMe₂", "note": "F* + Si(CH₃)₃(NMe₂) → NMe₂* + SiF(CH₃)₃. NMe₂ is dimethylamide. The surfaces before and after are each in the lowest form that was found with the ligand on that atom, and not the path's own. Any moves count from a rebuilt surface, 0.21 eV below the prepared one in r²SCAN+rVV10, in which the Al atom has 4 F and 2 O as neighbours. An O and an F have also traded sites about 5 Å from that atom, which gives 0.05 eV of that gain. Its own record lists a doubt.", "r²SCAN+rVV10": -0.39, "rev-vdW-DF2": -0.34, "RPBE": 0.08, "HSE06-D3(BJ)": -0.42, "ωB97M-V": -0.42}], "agreement": {"margin": 0.03, "all methods but RPBE": {"on_each_member's_sign": {"agree": 2, "disagree": 0, "too_close_to_tell": 1}, "on_each_pair's_order": {"agree": 3, "disagree": 0}}, "all methods": {"on_each_member's_sign": {"agree": 1, "disagree": 2}, "on_each_pair's_order": {"agree": 2, "disagree": 0, "too_close_to_tell": 1}}, "rev-vdW-DF2 against r²SCAN+rVV10": {"on_each_member's_sign": {"agree": 2, "disagree": 0, "too_close_to_tell": 1}, "on_each_pair's_order": {"agree": 3, "disagree": 0}, "mean_difference": 0.0333, "mean_absolute_difference_as_percent_of_the_mean_size": 17.0, "mean_absolute_difference_in_changes_between_members_as_percent_of_their_mean_size": 13.3}, "HSE06-D3(BJ) against r²SCAN+rVV10": {"on_each_member's_sign": {"agree": 3, "disagree": 0}, "on_each_pair's_order": {"agree": 3, "disagree": 0}, "mean_difference": -0.0267, "mean_absolute_difference_as_percent_of_the_mean_size": 8.5, "mean_absolute_difference_in_changes_between_members_as_percent_of_their_mean_size": 3.6}, "ωB97M-V against r²SCAN+rVV10": {"on_each_member's_sign": {"agree": 3, "disagree": 0}, "on_each_pair's_order": {"agree": 3, "disagree": 0}, "mean_difference": -0.03, "mean_absolute_difference_as_percent_of_the_mean_size": 9.6, "mean_absolute_difference_in_changes_between_members_as_percent_of_their_mean_size": 7.2}, "RPBE against r²SCAN+rVV10": {"on_each_member's_sign": {"agree": 1, "disagree": 2}, "on_each_pair's_order": {"agree": 2, "disagree": 0, "too_close_to_tell": 1}, "mean_difference": 0.25, "mean_absolute_difference_as_percent_of_the_mean_size": 79.8, "mean_absolute_difference_in_changes_between_members_as_percent_of_their_mean_size": 42.2}}}]}